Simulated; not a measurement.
{"formula": "Sc8IrIn2", "space_group": "Immm", "property": "relaxed structure and formation energy", "method": {"name": "r²SCAN", "program": "dft", "known_error": "On alloys and other crystals with few anions or none in our tests, it missed measured formation enthalpies by 0.05 eV per atom and volumes by 1.5% on average. Its competing phases and elements may have used any of our builds. Put on one zero, their energies agreed within 0.13 meV per atom in nine of ten, but about one magnetic run in fifty ended in another state."}, "notes": ["A learned potential took the relaxation's first steps, and DFT finished it. No distortion of lower symmetry was looked for, except any that an order of spins or orbitals brings, so the crystal may be unstable against one.", "The values with spin–orbit coupling rest on a further run, with no atom moved and the spins started along c. All the others leave it out.", "The hull is built from a list of measured and predicted phases of these elements, in the same method. Most of those were relaxed by a learned potential and then loosely by DFT, which in a few left the potential's cell as it was.", "In our tests the cohesive energies of 22 transition metals missed by 0.4 eV per atom on average, and a compound carries its elements' errors in proportion.", "The states at the Fermi level are averaged over about 0.1 eV.", "A label such as Sc1 counts that element's sites, in the structure's order.", "The formation energy is relative to hcp Sc (ferromagnetic in r²SCAN, unlike the real metal; the moments lower that metal by about 40 meV per Sc atom), fcc Ir and tetragonal In.", "Our list of phases has no other structure of this formula, so none was compared.", "r²SCAN can give a metal moments that are too large, or that the real one lacks, and can choose the wrong order."], "structure": {"cell": {"a": 5.048, "b": 6.605, "c": 14.847}, "sites": [["Sc", "4g", 0, 0.2456, 0], ["Sc", "4i", 0, 0, 0.1866], ["Sc", "8l", 0, 0.2379, 0.3706], ["Ir", "2b", 0, 0.5, 0.5], ["In", "4j", 0.5, 0, 0.3143]], "relaxed_in": "r²SCAN", "before_relaxation": {"source": "a calculated one from the Alexandria database", "space_group": "Immm", "cell": {"a": 5.044, "b": 6.626, "c": 14.859}, "sites": [["Sc", "4g", 0, 0.244, 0], ["Sc", "4i", 0, 0, 0.1851], ["Sc", "8l", 0, 0.2369, 0.3706], ["Ir", "2b", 0, 0.5, 0.5], ["In", "4j", 0.5, 0, 0.3141]]}}, "values": {"formation_energy_eV_per_atom": -0.467, "energy_above_hull_meV_per_atom": 60, "cohesive_energy_eV_per_atom": 4.48, "band_gap_eV": 0.0, "states_at_fermi_level_per_eV_per_atom": 0.67, "unenhanced_sommerfeld_coefficient_mJ_per_K2_per_mol_of_atoms": 1.58, "density_g_per_cm3": 5.24, "volume_Å3_per_atom": 22.5, "magnetic_order": "ferromagnetic", "kind_of_order_is_decided_in_this_method": true, "net_moment_μB_per_formula_unit": 3.93, "formation_energy_with_spin_orbit_eV_per_atom": -0.467, "band_gap_with_spin_orbit_eV": 0.0, "states_at_fermi_level_with_spin_orbit_per_eV_per_atom": 0.67, "dimensions_of_bonding": 3, "is_polar": false, "nearest_neighbours_Å": {"Sc–Ir": 2.59, "Sc–In": 3.09, "Sc–Sc": 3.14}, "neighbours": {"Sc1": "2 Ir at 3.00 Å, 8 Sc at 3.17 to 3.36 Å and 2 In at 3.23 Å", "Sc2": "8 Sc (2 at 3.15, 4 at 3.18 and 2 at 3.21 Å) and 4 In (2 at 3.16 and 2 at 3.30 Å)", "Sc3": "1 Ir at 2.59 Å, 3 In (2 at 3.09 and 1 at 3.25 Å) and 7 Sc at 3.14 to 3.46 Å", "Ir": "8 Sc (4 at 2.59 and 4 at 3.00 Å) [distorted cube]", "In": "12 Sc at 3.09 to 3.30 Å [anticuboctahedron]"}, "lowest_mixture_of_other_formulas": [{"formula": "Sc3In", "space_group": "P6_3/mmc", "share_of_atoms": 0.509, "formation_energy_eV_per_atom": -0.382, "structure_is_from": "the Materials Project"}, {"formula": "Sc11Ir4", "space_group": "Fm-3m", "share_of_atoms": 0.273, "formation_energy_eV_per_atom": -0.746, "structure_is_from": "the Materials Project"}, {"formula": "Sc8IrIn3", "space_group": "P6_3mc", "share_of_atoms": 0.218, "formation_energy_eV_per_atom": -0.593, "structure_is_by_analogy": true}], "energy_above_that_mixture_meV_per_atom": 60}, "run_times": {"relaxation_and_ground_state": ["The learned potential PET-MAD, first guess at the structure, which DFT may not use (11 atoms): 15 s on 4 vCPUs (AMD EPYC).", "r²SCAN single point, 7 runs (11 atoms): from 15 s (144 k-points, light settings) to 43 s (144 k-points, spin-polarised, light settings) on 4 vCPUs (AMD EPYC), summing to 3.0 min.", "r²SCAN single point, 20 runs (spin-polarised): from 13 s (11 atoms, 240 k-points, light settings) to 1.7 min (22 atoms, 240 k-points) on 16 vCPUs (AMD EPYC), summing to 13 min.", "r²SCAN relaxation, 2 runs (spin-polarised): 24 s (11 atoms, 160 k-points, 5 steps) and 91 s (22 atoms, 100 k-points, 4 steps) on 16 vCPUs (AMD EPYC).", "r²SCAN single point with band energies (11 atoms, 480 k-points, bands at 162 k-points, spin-polarised): 36 s on 16 vCPUs (AMD EPYC).", "r²SCAN single point with density of states (11 atoms, 72 k-points, 576-point k-mesh for the density of states, spin-polarised): 16 s on 16 vCPUs (AMD EPYC).", "r²SCAN+SOC single point with density of states (11 atoms, 72 k-points, 576-point k-mesh for the density of states): 53 s on 16 vCPUs (AMD EPYC).", "Together these used 4.8 vCPU-hours."]}}